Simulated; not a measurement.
{"formula": "GaAs", "crystal": "GaAs", "space_group": "F-43m", "property": "how much a point defect lowers the lattice thermal conductivity", "of": {"defect": "H between the atoms", "charge": 1, "unpaired_electrons": 0, "masses_amu": {"H": 1.0}, "1e20_per_cm3_as_percent_of_the_atoms": 0.23}, "series": ["Defects between the atoms in GaAs, at a charge of +1, as scatterers of heat", "H between the atoms in GaAs, at each charge, as a scatterer of heat", "H between the atoms in different crystals, at a charge of +1, as a scatterer of heat"], "method": {"programs": "VASP 6.6.1 for the forces, phono3py 4.13 for three-phonon scattering and the Boltzmann equation, FourPhonon 1.3 for four-phonon scattering, and our own scripts for the sum over the three lowest branches, isotope scattering (by Tamura's formula), relaxations, force constants and T-matrix", "steps": ["The defect's spin and starting structure were taken from a separate search of ours in VASP, among several structures. By that search's energies in r²SCAN, set against HSE06's band edges, this is its stable charge for Fermi levels from 0 to 0.86 eV above the valence-band top, in a gap of 1.36 eV.", "It was relaxed in r²SCAN in supercells of 64 and 216 sites, and from r²SCAN's structure in HSE06 and in PBEsol in 64, each at that method's own lattice constants, in a uniform background charge. Since one k-point can distort a defect in the small supercell, r²SCAN relaxed it there with 4 symmetric ones, and the force that one alone then leaves was taken out of the other two methods' relaxations. Its distances and stretching constants are given for the large supercell in r²SCAN, and for the small one in the other two.", "In each of those, force constants were calculated for the guest and its first neighbours, and for any far-moved or spin-bearing atoms and their neighbours, by moves of ±0.02 Å, with symmetry used for equivalent atoms. In r²SCAN's small supercell that was done for the nearest 17 atoms, out to about the second neighbours, and every method takes the outer ones' part from there. HSE06 and PBEsol take the change from the small supercell to the large one from r²SCAN. Further out, to about 11 Å, the change in the force constants comes from the defect's strain and the pure crystal's third-order constants.", "Each phonon's rate of scattering is the T-matrix's, which holds to all orders for one defect in an endless crystal (after Mingo and others, 2010). It's averaged over the defect's orientations, multiplied by the concentration, and added to the phonon's other rates. A rate that is given for a frequency is a weighted mean over the phonons within about 12% of it, each scaled to it as the fourth power (or within about 20% and as the square, for the pure crystal's). So near a sharp resonance it can be far from the rate at that very frequency. Mass and bonds interfere, so their separate parts don't add up to the whole. A resonance here is a frequency at which one scattering channel's phase shift rises through an odd multiple of π/2, where that channel scatters as strongly as it can. It may be sharp or very broad, and is counted only if the shift goes on by at least 0.1π before it falls back. The shifts are found with the crystal's spectrum smoothed over about 0.2% of its highest frequency, so a resonance that needs a sharper feature of that spectrum, such as a flat band's edge, isn't counted. In 200 tests on coarser grids of frequencies and wavevectors, 96% gave the same result within 3%. In the others the lowest resonance moved by up to 60%, or was found on only one grid.", "The pure crystal was relaxed in each method, at 0 K and with no thermal expansion. HSE06's was relaxed in r²SCAN with the hybrid's change in the forces and stress added, as found in a supercell of 64 atoms.", "Its harmonic force constants come from moving each atom by ±0.02 Å, in r²SCAN in a supercell of 216 atoms. HSE06's and PBEsol's are those, plus the method's own difference from r²SCAN in 64 atoms. Each supercell has one k-point, away from Γ, and a cutoff of 420 eV. The host's Ga has its d shell in the PAW core. The dipoles' long-range part has VASP's Born charges in PBEsol, and the electronic permittivity in r²SCAN from our DFT code. It's multiplied by 1.01 in HSE06 and 0.88 in PBEsol, as fitted to their distant force constants.", "Its third- and fourth-order constants were fitted to the forces in small, randomly shaken supercells, in r²SCAN and in PBEsol. HSE06 has no fit of its own. It takes r²SCAN's, with the third order multiplied by 1.03, the ratio of the two methods' cubic forces in one shaken supercell.", "The conductivity is the lattice's alone, with three-phonon, four-phonon and natural isotope scattering, and is a mean over directions unless one is named. Relaxation times were summed over a mesh of 29,791 wavevectors, except in the three lowest branches, which our own script summed over 6,000 distinct ones that crowd towards Γ. There the three- and four-phonon rates are interpolated, with the three-phonon ones near Γ calculated on meshes two and four times as fine. For longer waves than were calculated, both are taken to fall as the square of the frequency. What the full solution of the Boltzmann equation adds to the relaxation times' result was taken from a mesh of 9,261 wavevectors, and the tunnelling between branches was added."], "known_error": "This method missed our pass mark against measurements at 300 K. For 11 impurities that give few free carriers, r²SCAN's added thermal resistivity is typically off by a factor of 1.6, either way, where the mark was 1.5. The worst three are off by 2.5 to 3, and the conductivity itself typically by 22%. Of 21 pairs of their samples that differ clearly, 15 are in the right order. A twelfth impurity gave no result. No interstitial is in that check. It's much worse for dopants that give free carriers. For five in Si, 3C-SiC and GaN, the measured added resistivity is typically four times r²SCAN's, and can be far more, probably because the carriers' own scattering is left out. So these values aren't those of a crystal with that many free carriers. The change in the force constants is cut off beyond the nearest atoms, in every method alike. Against r²SCAN's own forces for a frozen sound wave, on ten dopants, that put the bonds' part of the scattering off by about 10% in the middle of the acoustic band, and by a typical factor of 1.5 (2.7 at worst) at the lowest frequencies tested, either way. Against published calculations of 12 defects, r²SCAN's added resistivity is within 40% for nine. For three shallow dopants it's about two to four times smaller than theirs, which we haven't explained."}, "results": {"r²SCAN": {"mean_conductivity_at_300_K_without_free_carriers_W_per_m_K": {"pure": 43.2, "1e17 per cm³": 43.1, "1e18 per cm³": 42.7, "1e19 per cm³": 39.6, "1e20 per cm³": 27.9, "1e21 per cm³": 12.9}, "defects_per_cm3_that_lower_it_by": {"a tenth": 1.3e+19, "half": 2.5e+20}, "with_1e20_defects_per_cm3": {"fall_at_300_K_percent": 35, "added_thermal_resistivity_at_300_K_m_K_per_kW": 13, "conductivity_at_300_K_with_part_of_the_scattering_W_per_m_K": {"the change of the bonds alone, as if the guest had no mass": 28.2}, "other_conductivities_W_per_m_K": {"at 200 K": {"pure": 70.5, "with_defects": 39.5}, "at 400 K": {"pure": 30.7, "with_defects": 21.7}, "at 600 K": {"pure": 19.0, "with_defects": 14.8}, "with boundaries that limit free paths to 20 nm, at 300 K": {"pure": 7.19, "with_defects": 6.03}, "with boundaries that limit free paths to 100 nm, at 300 K": {"pure": 16.6, "with_defects": 12.0}, "with boundaries that limit free paths to 1000 nm, at 300 K": {"pure": 31.2, "with_defects": 19.7}}, "below_which_half_of_the_heat_is_carried_by_relaxation_times_at_300_K": {"frequency_THz": {"pure": 1.8}, "free_path_nm": {"pure": 190}}, "mean_scattering_rates_of_phonons_at_300_K_per_ns": {"0.5 THz": {"by_the_defects": 0.046, "by_their_bonds_alone": 0.046, "in_the_pure_crystal": 2.2}, "1 THz": {"by_the_defects": 1.2, "by_their_bonds_alone": 1.2, "in_the_pure_crystal": 4.8}, "1.5 THz": {"by_the_defects": 22, "by_their_bonds_alone": 20, "in_the_pure_crystal": 9.0}, "2 THz": {"by_the_defects": 55, "by_their_bonds_alone": 55, "in_the_pure_crystal": 30}, "3 THz": {"by_the_defects": 25, "in_the_pure_crystal": 49}, "4 THz": {"by_the_defects": 4.1, "by_their_bonds_alone": 4.0, "in_the_pure_crystal": 85}}}, "lowest_resonance": "none up to 4.7 THz, below which over 90% of the pure crystal's heat is carried", "the_guest's_neighbours": [{"to": "1 As", "distance_Å": 1.54, "stretching_constant_eV_per_Å2": 13.1}, {"to": "1 Ga", "distance_Å": 1.85, "stretching_constant_eV_per_Å2": 1.0}, {"to": "3 Ga", "distance_Å": 3.16, "stretching_constant_eV_per_Å2": 0.1}, {"to": "3 As", "distance_Å": 3.23, "stretching_constant_eV_per_Å2": 0.5}], "principal_stiffnesses_against_moving_that_atom_alone_eV_per_Å2": {"H": [0.5, 0.5, 16.2]}}, "HSE06": {"mean_conductivity_at_300_K_without_free_carriers_W_per_m_K": {"pure": 46.9, "1e17 per cm³": 46.9, "1e18 per cm³": 46.3, "1e19 per cm³": 42.4, "1e20 per cm³": 29.0, "1e21 per cm³": 13.0}, "defects_per_cm3_that_lower_it_by": {"a tenth": 1e+19, "half": 2.1e+20}, "with_1e20_defects_per_cm3": {"fall_at_300_K_percent": 38, "added_thermal_resistivity_at_300_K_m_K_per_kW": 13, "conductivity_at_300_K_with_part_of_the_scattering_W_per_m_K": {"the change of the bonds alone, as if the guest had no mass": 29.4}, "other_conductivities_W_per_m_K": {"at 200 K": {"pure": 76.5, "with_defects": 40.8}, "at 400 K": {"pure": 33.4, "with_defects": 22.7}, "at 600 K": {"pure": 20.8, "with_defects": 15.6}, "with boundaries that limit free paths to 20 nm, at 300 K": {"pure": 7.42, "with_defects": 6.17}, "with boundaries that limit free paths to 100 nm, at 300 K": {"pure": 17.3, "with_defects": 12.2}, "with boundaries that limit free paths to 1000 nm, at 300 K": {"pure": 33.3, "with_defects": 20.1}}, "below_which_half_of_the_heat_is_carried_by_relaxation_times_at_300_K": {"frequency_THz": {"pure": 1.8}, "free_path_nm": {"pure": 220}}, "mean_scattering_rates_of_phonons_at_300_K_per_ns": {"0.5 THz": {"by_the_defects": 0.053, "by_their_bonds_alone": 0.052, "in_the_pure_crystal": 1.9}, "1 THz": {"in_the_pure_crystal": 4.4}, "1.5 THz": {"in_the_pure_crystal": 7.9}, "2 THz": {"by_the_defects": 59, "by_their_bonds_alone": 58, "in_the_pure_crystal": 27}, "3 THz": {"by_the_defects": 26, "by_their_bonds_alone": 25, "in_the_pure_crystal": 50}, "4 THz": {"by_the_defects": 4.8, "by_their_bonds_alone": 4.7, "in_the_pure_crystal": 70}}}, "lowest_resonance": "none up to 4.8 THz, below which over 90% of the pure crystal's heat is carried", "the_guest's_neighbours": [{"to": "1 As", "distance_Å": 1.53, "stretching_constant_eV_per_Å2": 14.2}, {"to": "1 Ga", "distance_Å": 1.87, "stretching_constant_eV_per_Å2": 0.9}, {"to": "3 Ga", "distance_Å": 3.15, "stretching_constant_eV_per_Å2": 0.1}, {"to": "3 As", "distance_Å": 3.23, "stretching_constant_eV_per_Å2": 0.5}], "principal_stiffnesses_against_moving_that_atom_alone_eV_per_Å2": {"H": [0.5, 0.5, 16.7]}}, "PBEsol": {"mean_conductivity_at_300_K_without_free_carriers_W_per_m_K": {"pure": 36.9, "1e17 per cm³": 36.9, "1e18 per cm³": 36.2, "1e19 per cm³": 32.1, "1e20 per cm³": 21.6, "1e21 per cm³": 10.2}, "defects_per_cm3_that_lower_it_by": {"a tenth": 6.8e+18, "half": 1.8e+20}, "with_1e20_defects_per_cm3": {"fall_at_300_K_percent": 41, "added_thermal_resistivity_at_300_K_m_K_per_kW": 19, "conductivity_at_300_K_with_part_of_the_scattering_W_per_m_K": {"the change of the bonds alone, as if the guest had no mass": 21.8}, "other_conductivities_W_per_m_K": {"at 200 K": {"pure": 61.0, "with_defects": 30.7}, "at 400 K": {"pure": 26.2, "with_defects": 16.8}, "at 600 K": {"pure": 16.1, "with_defects": 11.6}, "with boundaries that limit free paths to 20 nm, at 300 K": {"pure": 6.14, "with_defects": 5.12}, "with boundaries that limit free paths to 100 nm, at 300 K": {"pure": 13.6, "with_defects": 9.51}, "with boundaries that limit free paths to 1000 nm, at 300 K": {"pure": 25.8, "with_defects": 14.8}}, "below_which_half_of_the_heat_is_carried_by_relaxation_times_at_300_K": {"frequency_THz": {"pure": 1.6}, "free_path_nm": {"pure": 250}}, "mean_scattering_rates_of_phonons_at_300_K_per_ns": {"0.5 THz": {"in_the_pure_crystal": 1.9}, "1 THz": {"in_the_pure_crystal": 5.0}, "1.5 THz": {"by_the_defects": 100, "by_their_bonds_alone": 100, "in_the_pure_crystal": 11}, "2 THz": {"by_the_defects": 45, "by_their_bonds_alone": 45, "in_the_pure_crystal": 44}, "3 THz": {"by_the_defects": 31, "by_their_bonds_alone": 30, "in_the_pure_crystal": 70}, "4 THz": {"by_their_bonds_alone": 5.6, "in_the_pure_crystal": 130}}}, "lowest_resonance": {"frequency_THz": 1.5}, "the_guest's_neighbours": [{"to": "1 As", "distance_Å": 1.56, "stretching_constant_eV_per_Å2": 12.3}, {"to": "1 Ga", "distance_Å": 1.86, "stretching_constant_eV_per_Å2": 1.4}, {"to": "3 Ga", "distance_Å": 3.17, "stretching_constant_eV_per_Å2": 0.2}, {"to": "3 As", "distance_Å": 3.23, "stretching_constant_eV_per_Å2": 0.4}], "principal_stiffnesses_against_moving_that_atom_alone_eV_per_Å2": {"H": [0.4, 0.4, 14.8]}}}, "structure": {"host": {"cell_in_Å": {"r²SCAN": {"a": 5.672}, "HSE06": {"a": 5.667}, "PBEsol": {"a": 5.683}}, "sites_in_r²SCAN": [["Ga", "4a", 0.0, 0.0, 0.0], ["As", "4c", 0.25, 0.25, 0.25]], "starting_structure": "a measured one from the Crystallography Open Database"}, "the_guest's_place_in_r²SCAN_as_fractions_of_the_cell": [0.367, 0.867, 0.634], "nearby_atoms_in_r²SCAN_in_Å_from_the_guest_with_x_along_a_and_y_in_the_plane_of_a_and_b": [["H", 0.0, 0.0, 0.0], ["As", -0.89, -0.89, 0.89], ["Ga", 1.07, 1.07, -1.07], ["Ga", -2.16, 0.8, 2.16], ["Ga", 0.8, -2.16, 2.16], ["Ga", -2.16, -2.16, -0.8], ["As", 2.23, 2.23, 0.68], ["As", -0.68, 2.23, -2.23], ["As", 2.23, -0.68, -2.23], ["As", -0.66, 2.18, 3.5], ["As", -3.5, 2.18, 0.66], ["As", 2.18, -0.66, 3.5], ["As", -3.5, -0.66, -2.18], ["As", 2.18, -3.5, 0.66], ["As", -0.66, -3.5, -2.18], ["Ga", 0.74, 3.62, 2.08], ["Ga", -2.08, 3.62, -0.74], ["Ga", 3.62, 0.74, 2.08], ["Ga", -2.08, 0.74, -3.62], ["Ga", 3.62, -2.08, -0.74], ["Ga", 0.74, -2.08, -3.62]]}, "notes": {"on all the methods": ["These values are for this defect alone, spread at random, with no clusters or precipitates. The higher concentrations may be far more than the crystal can dissolve.", "A charged defect comes with free carriers or with other defects that balance its charge, and their own scattering is left out, as is any heat that carriers conduct. For a shallow dopant, the free carriers can scatter more than the dopant does.", "The charge's pull on the ions is included only within the supercell. In 16 tests in r²SCAN, carrying it on to 11 Å by Coulomb's law typically raised the added resistivity by about 10% (from −4 to +21%), so it's probably a little low here, unless other charges screen that pull. The rates at the lowest frequencies typically rose by half, and at most nearly threefold, while some others fell. In 56 more tests it moved the lowest resonance by over 10% in about a tenth, and at most by a factor of two.", "Spin–orbit coupling is left out.", "In r²SCAN, the added resistivity at 1e20 per cm³ changes by 0.98% without the finest mesh of wavevectors, by relaxation times, and by 0.76% if the second neighbours' own force constants come from the strain alone.", "In the small supercell, one k-point leaves a force of up to 0.11 eV/Å in r²SCAN on the structure that was relaxed with several. So the defect feels its periodic images strongly there, and the other methods' differences from r²SCAN are less sure.", "The pure crystal's own force constants and scattering rates were calculated once beforehand, in 113 core-hours, which the runs below leave out.", "VASP prints its BRMIX warning once in a charged cell's first, rough run, since that starts from neutral atoms' density. That one is harmless."], "on r²SCAN": ["The guest is held so loosely that it would move by 0.33 Å (root mean square) along its softest direction at 300 K, against 0.09 Å in the pure crystal. Harmonic force constants describe that poorly, so these values are rough."], "on HSE06": ["The guest is held so loosely that it would move by 0.33 Å (root mean square) along its softest direction at 300 K, against 0.09 Å in the pure crystal. Harmonic force constants describe that poorly, so these values are rough.", "Left free, it lost some of the symmetry of r²SCAN's structure in the small supercell, but gained under 1 meV by that. The single k-point lacks that symmetry too and is the likely cause, so it was relaxed again with the symmetry held, and that is the structure used."], "on PBEsol": ["The guest is held so loosely that it would move by 0.41 Å (root mean square) along its softest direction at 300 K, against 0.10 Å in the pure crystal. Harmonic force constants describe that poorly, so these values are rough.", "Left free, it lost some of the symmetry of r²SCAN's structure in the small supercell, but gained under 1 meV by that. The single k-point lacks that symmetry too and is the likely cause, so it was relaxed again with the symmetry held, and that is the structure used."]}, "run_times": ["r²SCAN relaxation in VASP, 2 runs (65 to 217 atoms): 468 to 1,422 s each on 32 vCPUs (Intel Xeon).", "r²SCAN relaxation in VASP (65 atoms): 82 s on 16 vCPUs (AMD EPYC).", "r²SCAN force constants in VASP (65 atoms): 1,519 s on 16 vCPUs (AMD EPYC).", "the change in the force constants, and the supercell's stability, 4 runs: 1 to 2 s each on 4 vCPUs (AMD EPYC, Intel Xeon).", "r²SCAN force constants in VASP, 5 runs (217 atoms): 1,133 to 1,830 s each on 32 vCPUs (AMD EPYC, Intel Xeon).", "the T-matrix, and the Boltzmann equation in phono3py, 3 runs: 370 to 442 s each on 16 vCPUs (AMD EPYC).", "the scattering's phase shifts, for any resonances, 3 runs: 60 to 101 s each on 16 vCPUs (AMD EPYC, Intel Xeon).", "HSE06 relaxation in VASP, 2 runs (65 atoms): 383 to 469 s each on 16 vCPUs (AMD EPYC).", "HSE06 force constants in VASP, 2 runs (65 atoms): 715 to 1,783 s each on 16 vCPUs (AMD EPYC, Intel Xeon).", "PBEsol relaxation in VASP, 2 runs (65 atoms): 59 to 65 s each on 16 vCPUs (AMD EPYC).", "PBEsol force constants in VASP (65 atoms): 306 s on 16 vCPUs (AMD EPYC)."]}